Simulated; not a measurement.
{"formula": "PbBrCl", "space_group": "Pnma", "property": "band gap", "method": {"name": "HSE06, without phonons or spin–orbit coupling, but for the values that name the coupling", "program": "dft", "known_error": "In our tests on ten halides of Tl or Pb, HSE06 without spin–orbit coupling missed the measured gap by 0.3 eV on average, either way."}, "notes": ["HSE06's band edges were sought on its k-mesh, at points where the ground state's bands lie at or near their edges, and where its own levels pointed to a narrower gap. So a place that symmetry doesn't fix is usually taken from those bands, and is only rough.", "The change that spin–orbit coupling makes to the gap is from HSE06 made self-consistent with it.", "In our tests on five halides of Tl or Pb, HSE06's gap with the coupling was 0.4 to 1.0 eV narrower than the measured one.", "Coordinates of k are in the reciprocal axes of the conventional cell."], "caution": "The crystal's structure or ground state is in some doubt; see the notes after the results.", "values": {"band_gap_eV": 4.35, "gap_type": "indirect", "valence_top_at": "near k = (0, 0.43, 0)", "conduction_bottom_at": "near k = (0.36, 0.26, 0.02)", "least_direct_gap_eV": 4.55, "least_direct_gap_at": "near k = (0.34, 0, 0.45)", "band_gap_with_spin_orbit_eV": 3.7, "least_direct_gap_with_spin_orbit_eV": 3.91}, "structure": {"cell": {"a": 7.755, "b": 4.572, "c": 9.179}, "sites": [["Pb", "4c", 0.247, 0.25, 0.1045], ["Br", "4c", 0.4719, 0.25, 0.8318], ["Cl", "4c", 0.3585, 0.25, 0.4318]], "relaxed_in": "r²SCAN+rVV10", "starting_structure": "a calculated one from the Materials Project"}, "ground_state": {"method": "r²SCAN+rVV10", "program": "dft", "energy_above_hull_meV_per_atom": 0, "band_gap_eV": 3.87, "band_gap_with_spin_orbit_eV": 3.18, "magnetic_order": "none"}, "notes_on_the_results": {"notes": ["The remaining notes are on the crystal's structure and ground state.", "Learned potentials relaxed some other structures of this formula and put them higher, and DFT didn't calculate them, so one may still be lower."]}, "run_times": {"this_property": ["HSE06 single point with band energies, 2 runs (12 atoms): 18 s (18 k-points, bands at 4 k-points) and 23 s (16 k-points, bands at 10 k-points) on 16 vCPUs (AMD EPYC).", "HSE06+SOC single point with band energies (12 atoms, 18 k-points, bands at 4 k-points): 1.9 min on 16 vCPUs (AMD EPYC).", "Together these used 41 vCPU-minutes."]}}